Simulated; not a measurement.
{"formula": "Tl2ZnVF6", "space_group": "Fm-3m", "property": "band gap", "method": {"name": "HSE06, without phonons or spin–orbit coupling, but for the values that name the coupling", "program": "dft", "known_error": "In our tests on 44 magnetic insulators of 3d metals, HSE06 missed the measured gap, mostly an edge of absorption, by 0.7 eV on average, and was usually too wide."}, "notes": ["HSE06 can hold up moments and open a false gap in a compound that is really a metal, as many with one d electron or a mixed valence are.", "That is with the moments along c, and is only an estimate, since a magnet's band edges may be other states in the two methods.", "The remaining notes are on the crystal's structure and ground state.", "r²SCAN+U can choose the wrong magnetic order, or give one to a crystal that really has none."], "caution": "The crystal's structure or ground state is in some doubt; see the notes after the results.", "structure": {"cell": {"a": 8.312}, "sites": [["Tl", "8c", 0.25, 0.25, 0.25], ["Zn", "4a", 0, 0, 0], ["V", "4b", 0.5, 0.5, 0.5], ["F", "24e", 0.2464, 0, 0]], "relaxed_in": "r²SCAN+U (U = 1 eV on V)", "starting_structure": "a calculated one from the Alexandria database"}, "values": {"band_gap_eV": 2.47, "gap_type": "direct", "valence_top_at": "X", "conduction_bottom_at": "X", "least_direct_gap_eV": 2.47, "band_gap_with_spin_orbit_eV": 2.3, "sizes_of_the_largest_moments_within_atomic_spheres_μB": {"V": 2.3}}, "ground_state": {"method": "r²SCAN+U", "program": "dft", "energy_above_hull_meV_per_atom": 2, "band_gap_eV": 1.57, "band_gap_with_spin_orbit_eV": 1.4, "magnetic_order": "ferromagnetic", "kind_of_order_is_decided_in_this_method": false}, "notes_on_the_results": {"notes": ["Both edges belong to the majority spin.", "The gap with spin–orbit coupling is HSE06's, less the 0.17 eV that the coupling takes from the gap in r²SCAN+U on this structure.", "The remaining notes are on the crystal's structure and ground state.", "The magnetic order is undecided, since the lowest states are too close to rank with confidence.", "The gap depends on the order: in r²SCAN+U and on the same k-points, another state, with opposed spins and no net moment, has a gap that is 0.09 eV wider."]}, "run_times": {"this_property": ["HSE06 single point (10 atoms, 4×4×4 k-mesh, spin-polarised): 13 s on 16 vCPUs (Intel Xeon)."]}}